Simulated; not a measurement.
{"title": "SnH₂* → Sn* + H₂(g), bridging neighbouring atoms of two dimers in one row (Si and Si) on otherwise H-covered Si(001)-2×1", "sort": "elimination from an adsorbed fragment", "process": "epitaxy on Si from the vapour, or its doping, pretreatment or contamination", "equation": "SnH₂* → Sn* + H₂(g)", "surface": "H-covered Si(001)-2×1: rows of dimers, eight to a cell. Each dangling bond bears H, except at the reacting site. The site is neighbouring atoms of two dimers in one row (Si and Si), which the group bridges. In the equation, * marks a group on the surface.", "series": [{"series": "elimination from an adsorbed fragment, as the reaction changes (crystal: Si; face: (001)-2×1; cover of the other sites: H; bridging neighbouring atoms of two dimers in one row (Si and Si))", "what_changes": "the reaction", "here": "SnH₂* → Sn* + H₂(g)"}, {"series": "elimination from an adsorbed fragment, as the site changes (reaction: SnH₂* → Sn* + H₂(g); crystal: Si; face: (001)-2×1; cover of the other sites: H)", "what_changes": "the site", "here": "bridging neighbouring atoms of two dimers in one row (Si and Si)"}, {"series": "elimination from an adsorbed fragment, as the cover of the other sites changes (reaction: SnH₂* → Sn* + H₂(g); crystal: Si; face: (001)-2×1; bridging neighbouring atoms of two dimers in one row (Si and Si))", "what_changes": "the cover of the other sites", "here": "H"}, {"series": "elimination from an adsorbed fragment, as the crystal changes (reaction: SnH₂* → Sn* + H₂(g); face: (001)-2×1; cover of the other sites: H; site: neighbouring atoms of two dimers in one row, bridged)", "what_changes": "the crystal", "here": "Si, bridging neighbouring atoms of two dimers in one row (Si and Si)"}, {"series": "elimination from an adsorbed fragment, as the top layers change (reaction: SnH₂* → Sn* + H₂(g); crystal: Si; face: (001)-2×1; cover of the other sites: H; site: neighbouring atoms of two dimers in one row, bridged)", "what_changes": "the top layers", "here": "the crystal's own, bridging neighbouring atoms of two dimers in one row (Si and Si)"}], "method": {"slab": "The slab has 7 atomic layers, and was built at the bulk's r²SCAN+rVV10 lattice constants. Its lowest two layers are held, as is the underside's ending of H. The top's reconstruction and cover were chosen, and weren't tested against others. For this record DFT relaxed all but the 64 held atoms of the slab's 161 (SnSi₁₁₂H₄₈), in a periodic cell of 15.37 by 15.37 Å at 90° (2.36 nm²) that is 25 Å high. Any DFT that went into making the slab beforehand, as for its lattice constants, was done in our DFT code, another plane-wave PAW code.", "dft": "Plane-wave PAW DFT in VASP 6.6.1, with a cutoff of 500 eV, the single k-point (0.25, 0.25), Gaussian smearing of 0.02 eV and a dipole correction. Each gas is one molecule in a box, at the same cutoff. The PAW datasets are VASP's H_GW, Si and Sn_d, whose projectors are applied in real space on slabs. Structures were converged on r²SCAN+rVV10's own forces, to 0.03 eV/Å unless a doubt says otherwise, by our optimiser, in which a learned potential only chooses the next point. Each energy is then a single point from a fresh start, with its total moment held at a whole number. Where a closed shell on a slab had orbitals that polarise easily, or a narrow gap, a start with opposed moments was tried too, and a triplet if that won, if the gap was narrow or, in r²SCAN+rVV10, if one atom had filled and empty levels close together. A molecule with a small gap was tried at other total moments. Other methods began from r²SCAN+rVV10's moments, and on a slab kept an open shell's total. The lowest state is given, and that search can miss a lower one. The values in HSE06-D3(BJ), rev-vdW-DF2 and RPBE are such single points on r²SCAN+rVV10's structures, and not those methods' own minima or saddles. RPBE has no dispersion term, so can put a state that dispersion binds, as it does a large adsorbed molecule, far too high. Short launches in RPBE start each run, seed its spins, and print the charges of r²SCAN+rVV10's orbitals, which they then hold still. Their energies and forces, of which VASP can warn, aren't used.", "search": "Paths were searched with the potential PET-MAD (PET-MAD-S 1.6, learned from r²SCAN without spin), with D3(BJ) added. From 2 choices of reacting atoms it relaxed 112 poses with the bonds half made, tried to climb from 19 of them to saddles, and drove the bonds from 10 other starts, and found 12 paths, repeats included. 2 of the lowest paths were then tried in DFT. The record gives one that runs downhill from the gas if there is one, and otherwise the lowest, preferring those without side reactions. Each saddle has a negative curvature in DFT, and was followed down on both sides. A lower path, or another reaction altogether, may exist.", "clusters": "A value “on a cluster” is the slab's in HSE06-D3(BJ), plus the named method's less HSE06-D3(BJ)'s on H12Si5Sn, which is cut from each structure around the reacting atoms, with H on its 10 cut bonds. A gas is its own cluster. Those runs are PySCF's, all-electron and scalar-relativistic (X2C), with density fitting and no counterpoise correction. The functionals are in x2c-TZVPPall with added diffuse functions, and the VV10 and rVV10 terms are evaluated on densities that were converged without them. CCSD(T) is on restricted Hartree–Fock orbitals in x2c-TZVPPall, with a frozen core, and without the empty natural orbitals that MP2 and HSE06 hardly fill. MP2 adds those orbitals and the step to x2c-QZVPPall with diffuse functions, without extrapolating. Whatever the cluster leaves out, such as most of a molecule's binding by dispersion, stays the hybrid's. As a test of the cut, the change from r²SCAN+rVV10 to HSE06-D3(BJ) in the barrier differs by 0.02 eV between cluster and slab, or 1% of that value. In six other cases, ωB97M-V's values on a cluster lay a mean 0.07 eV (6%) from its values on the whole slab in our DFT code, mostly binding more, and 0.19 eV (25%) for one adsorption.", "zero_point_terms": "They are harmonic, from the vibrations of 5 atoms at and around the reacting bonds, with all the others held. Each is for r²SCAN+rVV10's own states, and needn't suit a method whose value is between others. DFT's are from central differences of 0.03 Å, which soften the turning of an X–H, so that a free H₂'s or HF's reads up to about 200i cm⁻¹. "}, "known_errors": ["This sort of step hasn't been checked against measurements. Where 17 of our saddles' energies from the gas were set against experiments, mostly for small molecules on silicon and metals, r²SCAN+rVV10 was off by 0.38 eV on average (70% of their mean size), and too low in 16. On the same structures the error was 0.30 eV (55%) in rev-vdW-DF2, 0.28 eV (51%) in RPBE. These checks, and any counts of repeated searches, are from calculations in our DFT code, another code. On our DFT code's structures for 81 cases, VASP's barriers and energies differed from that code's by a mean 0.016 eV in r²SCAN+rVV10 (1.4% of their mean size), by 0.009 eV or less in HSE06-D3(BJ) and RPBE (under 1%), and by 0.031 eV in rev-vdW-DF2 (3%). In the 38 quickest of 64 cases that were repeated whole, r²SCAN+rVV10's values differed by a median 0.013 eV (1%). But three of those searches ended with another path or site, and had values up to fourfold, or 1.5 eV, apart.", "In 94 random steps of this kind, a second search with two to four times the tries found a path more than 0.1 eV lower, or one with no barrier, in 6, where barriers averaged 1.0 eV. Six slower ones hadn't ended, and neither search can find a mechanism that wasn't among its routes.", "In our DFT code, a finer k-mesh moved barriers and reaction energies by under 0.01 eV on average (under 1%), and by 0.17 eV at most.", "Energies are electronic ones, extrapolated to no smearing, with no zero-point, thermal or entropy terms and no spin–orbit coupling. They hold for this slab and coverage, and the slab's size wasn't varied for this case."], "doubts": ["Some of these results are doubtful; see the notes after them."], "reacting_bonds": {"site_and_mechanism": "the group's H leaves with one of its own H atoms", "bonds_to_form": ["H160–H161"], "bonds_to_break": ["Sn159–H160", "Sn159–H161"]}, "outcome": "One saddle was found on the path.", "values": [{"quantity": "barrier", "definition": "The energy of the saddle less that of the surface before the step.", "eV": {"r²SCAN+rVV10": 1.58, "CCSD(T) on a cluster": 1.72, "HSE06-D3(BJ)": 1.69, "rev-vdW-DF2": 1.42, "RPBE": 1.52, "ωB97M-V on a cluster": 1.84}, "agreement": "The slab's 3 methods with dispersion span 0.27 eV, or 17% of r²SCAN+rVV10's value.", "zero_point_term_to_add_eV": {"r²SCAN+rVV10": -0.09}}, {"quantity": "reverse barrier", "definition": "The energy of the saddle less that of the path's end.", "eV": {"r²SCAN+rVV10": 1.03, "CCSD(T) on a cluster": 1.24, "HSE06-D3(BJ)": 1.19, "rev-vdW-DF2": 1.07, "RPBE": 1.16, "ωB97M-V on a cluster": 1.3}, "agreement": "The slab's 3 methods with dispersion span 0.16 eV, or 16% of r²SCAN+rVV10's value.", "zero_point_term_to_add_eV": {"r²SCAN+rVV10": -0.09}}, {"quantity": "reaction energy", "definition": "The energy of the products apart less that of the surface before the step. It's negative where the step releases energy. The surface after was relaxed from this path's end, and may not be in its lowest form.", "eV": {"r²SCAN+rVV10": 0.22, "CCSD(T) on a cluster": 0.15, "HSE06-D3(BJ)": 0.24, "rev-vdW-DF2": 0.03, "RPBE": -0.01, "ωB97M-V on a cluster": 0.31}, "agreement": "The slab's 3 methods with dispersion agree on the sign, and span 0.21 eV, or 95% of r²SCAN+rVV10's value.", "zero_point_term_to_add_eV": {"r²SCAN+rVV10": -0.08}}, {"quantity": "reaction energy before anything leaves", "definition": "The energy of the path's end less that of the surface before the step.", "eV": {"r²SCAN+rVV10": 0.55, "CCSD(T) on a cluster": 0.48, "HSE06-D3(BJ)": 0.5, "rev-vdW-DF2": 0.34, "RPBE": 0.36, "ωB97M-V on a cluster": 0.54}, "agreement": "The slab's 3 methods with dispersion agree on the sign, and span 0.21 eV, or 38% of r²SCAN+rVV10's value. RPBE, without dispersion, has the same sign as r²SCAN+rVV10.", "zero_point_term_to_add_eV": {"r²SCAN+rVV10": -0.01}}, {"quantity": "desorption energy of what leaves", "definition": "The energy of the products apart less that of the path's end. It includes the surface's relaxation afterwards, and no barrier to it was searched for.", "eV": {"r²SCAN+rVV10": -0.32, "CCSD(T) on a cluster": -0.33, "HSE06-D3(BJ)": -0.26, "rev-vdW-DF2": -0.32, "RPBE": -0.37, "ωB97M-V on a cluster": -0.23}, "agreement": "The slab's 3 methods with dispersion agree on the sign, and span 0.06 eV, or 19% of r²SCAN+rVV10's value. RPBE, without dispersion, has the same sign as r²SCAN+rVV10.", "zero_point_term_to_add_eV": {"r²SCAN+rVV10": -0.08}}], "rate_constants": {"about": "log₁₀ of rates in s⁻¹ over one saddle at one site, by harmonic transition-state theory. Each takes its method's energies, and r²SCAN+rVV10's quantum vibrations of the atoms that the zero-point terms cover, with those under 50 cm⁻¹ raised to that. The spread is that of the methods with dispersion. It isn't the whole error, since tunnelling, other paths, anharmonic motion and the other atoms' entropy are left out. None is given where a barrier is too low for the theory, or from a molecule that the method binds by under 3kT. They haven't been checked against measurements, and aren't rates of growth or etching.", "tables": [{"of": "From the surface before the step over the saddle.", "rates": [{"celsius": 400, "log10_per_second": {"r²SCAN+rVV10": 2.0, "CCSD(T) on a cluster": 1.0, "HSE06-D3(BJ)": 1.2, "rev-vdW-DF2": 3.3, "RPBE": 2.5, "ωB97M-V on a cluster": 0.1}, "spread_in_decades": 3.2}, {"celsius": 600, "log10_per_second": {"r²SCAN+rVV10": 4.7, "CCSD(T) on a cluster": 3.9, "HSE06-D3(BJ)": 4.0, "rev-vdW-DF2": 5.6, "RPBE": 5.0, "ωB97M-V on a cluster": 3.1}, "spread_in_decades": 2.5}, {"celsius": 800, "log10_per_second": {"r²SCAN+rVV10": 6.3, "CCSD(T) on a cluster": 5.7, "HSE06-D3(BJ)": 5.8, "rev-vdW-DF2": 7.1, "RPBE": 6.6, "ωB97M-V on a cluster": 5.1}, "spread_in_decades": 2.0}, {"celsius": 1000, "log10_per_second": {"r²SCAN+rVV10": 7.5, "CCSD(T) on a cluster": 6.9, "HSE06-D3(BJ)": 7.0, "rev-vdW-DF2": 8.1, "RPBE": 7.7, "ωB97M-V on a cluster": 6.4}, "spread_in_decades": 1.7}]}]}, "notes": ["HSE06-D3(BJ)'s exact exchange is on VASP's coarser grid (PRECFOCK = Fast). "], "states": {"about": "All of these are r²SCAN+rVV10's, unless a key names another method. An atom's number is its place in the cell, and a bonded neighbour is any atom within about 1.3 times the sum of the covalent radii, which at a saddle can be a mere contact. Energies count from the surface before the step, with any arriving gas far away. An imaginary wavenumber is from DFT's curvature along a direction that the optimiser's model gave, so its size is roughly a lower limit. Stiff vibrations are the harmonic ones above 1300 cm⁻¹, of the atoms around the reacting bonds alone. A slab's gap and edges are those of the whole thin slab at its k-points, surface states and underside included, so they aren't the material's own. Those points omit Γ, so they can overstate even the slab's gap, and serve only to compare states. Where a molecule has no bound empty level, its LUMO is a state of its box. The dipole is the whole cell's, and is positive where its positive end is on top. Bader's charges are left out where their basins were doubtful, and on a slab with covalent bonds between like atoms, where their signs can mislead. Hirshfeld's are on another scale, and are usually several times smaller. ", "in_order": [{"state": "the surface before the step", "is": "a minimum", "energy_eV": 0.0, "lengths_Å": {"H160–H161": 2.79, "Sn159–H160": 1.72, "Sn159–H161": 1.72}, "stiff_vibrations_per_cm": [1843, 1866], "bonded_neighbours_Å": {"Sn159": "H161 1.72, H160 1.72, Si11 2.65, Si15 2.66", "H160": "Sn159 1.72", "H161": "Sn159 1.72"}, "hirshfeld_charges_e": {"Sn159": 0.25, "H160": -0.09, "H161": -0.09}, "gap_eV": {"r²SCAN+rVV10": 1.96, "HSE06-D3(BJ)": 2.39}, "band_edges_from_the_vacuum_eV": {"r²SCAN+rVV10": {"highest_filled": -5.33, "lowest_empty": -3.37}, "HSE06-D3(BJ)": {"highest_filled": -5.57, "lowest_empty": -3.18}}, "dipole_e_Å": 0.25}, {"state": "the path's start", "is": "a minimum", "energy_eV": 0.0, "lengths_Å": {"H160–H161": 2.78, "Sn159–H160": 1.72, "Sn159–H161": 1.72}}, {"state": "the saddle", "is": "a saddle", "energy_eV": 1.58, "lengths_Å": {"H160–H161": 1.37, "Sn159–H160": 1.92, "Sn159–H161": 1.78}, "angles_deg": {"Sn159–H160–H161": 63, "Sn159–H161–H160": 74}, "imaginary_wavenumber_per_cm": 1240, "stiff_vibrations_per_cm": [1663], "bonded_neighbours_Å": {"Sn159": "H161 1.78, H160 1.92, Si11 2.71, Si15 2.71", "H160": "Sn159 1.92", "H161": "Sn159 1.78"}, "hirshfeld_charges_e": {"Sn159": 0.14, "H160": -0.05, "H161": -0.02}, "gap_eV": {"r²SCAN+rVV10": 1.67, "HSE06-D3(BJ)": 2.08}, "dipole_e_Å": 0.26}, {"state": "the path's end", "is": "a minimum", "energy_eV": 0.55, "lengths_Å": {"H160–H161": 0.76, "Sn159–H160": 2.48, "Sn159–H161": 2.4}, "stiff_vibrations_per_cm": [4063], "bonded_neighbours_Å": {"Sn159": "Si11 2.75, Si15 2.75", "H160": "H161 0.76", "H161": "H160 0.76"}, "hirshfeld_charges_e": {"Sn159": 0.23, "H160": 0.01, "H161": 0.01}, "gap_eV": {"r²SCAN+rVV10": 1.27, "HSE06-D3(BJ)": 1.7}, "dipole_e_Å": 0.41}, {"state": "the surface after the step", "is": "a minimum", "bonded_neighbours_Å": {"Sn159": "Si11 2.66, Si15 2.66, Si27 2.80"}, "hirshfeld_charges_e": {"Sn159": 0.15}, "gap_eV": {"r²SCAN+rVV10": 1.23, "HSE06-D3(BJ)": 1.61}, "band_edges_from_the_vacuum_eV": {"r²SCAN+rVV10": {"highest_filled": -4.96, "lowest_empty": -3.73}, "HSE06-D3(BJ)": {"highest_filled": -5.12, "lowest_empty": -3.51}}, "dipole_e_Å": 0.27}, {"state": "the leaving gas", "is": "a molecule of H₂", "lengths_Å": {"H160–H161": 0.74}, "stiff_vibrations_per_cm": [4375], "bonded_neighbours_Å": {"H160": "H161 0.74", "H161": "H160 0.74"}, "hirshfeld_charges_e": {"H160": 0.0, "H161": 0.0}, "homo_lumo_gap_eV": {"r²SCAN+rVV10": 10.86, "HSE06-D3(BJ)": 11.46}}]}, "structures": {"about": "Positions in Å of the reacting groups and the atoms that hold them, with the vacuum along +z. The slab is periodic in its plane, so two bonded atoms may be printed a cell apart. The minima and saddles are r²SCAN+rVV10's.", "the path's start": "Si11 8.40 7.84 14.97; Si15 8.40 11.38 14.97; Sn159 7.57 9.61 16.76; H160 5.85 9.61 16.79; H161 8.12 9.61 18.39", "the saddle": "Si11 8.37 7.83 14.95; Si15 8.37 11.39 14.95; Sn159 7.73 9.61 16.89; H160 6.00 9.61 16.06; H161 6.04 9.61 17.42", "the path's end": "Si11 8.38 7.84 15.00; Si15 8.38 11.37 15.00; Sn159 7.97 9.61 17.08; H160 5.69 9.59 16.09; H161 5.58 9.63 16.85"}, "notes_on_the_results": {"doubts": ["The products apart lie below the path's end, so the surface or the molecule has rearranged, and the desorption energy is no plain binding energy."]}, "run_times": ["relaxations with the learned potential PET-MAD and D3(BJ) (161 atoms): 51 s on 8 vCPUs (AMD EPYC).", "search for the step's paths with the learned potential PET-MAD and D3(BJ) (161 atoms): 2,080 s on 16 vCPUs (Intel Xeon).", "single points of a molecule or a capped cluster in HSE06-D3(BJ), ωB97M-V, r²SCAN+rVV10, in a triple-zeta basis, in PySCF, 5 runs (2 to 18 atoms): 7 to 167 s each on 8 vCPUs (AMD EPYC, Intel Xeon).", "CCSD(T) of a molecule or a capped cluster in a triple-zeta basis, with MP2 in a quadruple-zeta one, in PySCF, 4 runs (16 to 18 atoms): 299 to 485 s each on 16 vCPUs (AMD EPYC, Intel Xeon).", "CCSD(T) of a molecule or a capped cluster in a triple-zeta basis, with MP2 in a quadruple-zeta one, in PySCF (2 atoms): 5 s on 8 vCPUs (Intel Xeon)."]}